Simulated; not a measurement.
{"formula": "GdNi4Au", "space_group": "F-43m", "property": "magnetic ground state among collinear orders", "method": {"name": "r²SCAN", "program": "dft", "known_error": "On metals of V to Ni other than oxides and halides in our tests, it told rightly whether a magnet has a net moment or is an antiferromagnet in 82 of 96, made strong magnets' net moments 14% too large on average, and gave moments to 13 of 22 that have no magnetic order."}, "notes": ["The moments are spins alone, and a site's is that within a sphere whose radius is about 0.4 of its atom's shortest bond.", "The values with spin–orbit coupling rest on a further run, with no atom moved and the spins started along c. All the others leave it out.", "The polarisation is averaged over about 0.1 eV.", "In our tests r²SCAN made most magnetic metals' net moments too large, a few by over half. A weak moment can be several times too large, and even a large one may not be real."], "caution": "Some of these results are doubtful; see the notes after them.", "values": {"magnetic_order": "ferrimagnetic", "kind_of_order_is_decided_in_this_method": true, "net_moment_μB_per_formula_unit": 5.58, "magnetisation_T": 0.77, "site_moments_μB": {"Gd": 7.1, "Ni": -0.48}, "spin_polarisation_at_fermi_level_percent": 74, "with_spin_orbit": {"sizes_of_spin_moments_μB": {"Gd": 7.06, "Ni": 0.48}, "net_spin_moment_μB_per_formula_unit": 5.51}, "without_it_on_the_same_k_points": {"sizes_of_spin_moments_μB": {"Gd": 7.09, "Ni": 0.49}, "net_spin_moment_μB_per_formula_unit": 5.51}, "list_of_orders": [{"order": "the ground state's order (spins opposed in none of the Ni–Ni pairs at 2.48 Å, none at 4.26 Å, none of the Gd–Gd pairs at 4.92 Å and all of the Gd–Ni pairs at 2.88 Å)", "energy_meV_per_magnetic_atom": 0}, {"order": "spins opposed in 2/3 of the Ni–Ni pairs at 2.48 Å, 2/3 at 4.26 Å, 2/3 of the Gd–Gd pairs at 4.92 Å and 2/3 of the Gd–Ni pairs at 2.88 Å (0.3 μB on Ni)", "energy_meV_per_magnetic_atom": 63}, {"order": "spins opposed in none of the Ni–Ni pairs at 2.48 Å, half at 4.26 Å, half of the Gd–Gd pairs at 4.92 Å and 2/3 of the Gd–Ni pairs at 2.88 Å (0.3 μB on only 3/4 of the Ni)", "energy_meV_per_magnetic_atom": 66}]}, "structure": {"cell": {"a": 6.952}, "sites": [["Gd", "4a", 0, 0, 0], ["Ni", "16e", 0.6239, 0.6239, 0.6239], ["Au", "4c", 0.25, 0.25, 0.25]], "relaxed_in": "r²SCAN", "starting_structure": "a calculated one from the Materials Project"}, "ground_state": {"method": "r²SCAN", "program": "dft", "energy_above_hull_meV_per_atom": 35}, "notes_on_the_results": {"notes": ["By their coarse meshes of k-points, the list's energies can be several meV off.", "This is the lowest state found from 11 collinear starts. The list's distances and energies, per Gd, are from rougher runs with fewer k-points, on the structure relaxed from parallel spins. Some spins of a parallel start turned over by themselves, so there is no relaxed parallel state to compare with. The list leaves out further states, from +66 up."]}}